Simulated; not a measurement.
{"formula": "V5Cr4Co", "space_group": "P4/mmm", "property": "magnetic ground state among collinear orders", "method": {"name": "r²SCAN", "program": "dft", "known_error": "On metals of V to Ni other than oxides and halides in our tests, it told rightly whether a magnet has a net moment or is an antiferromagnet in 82 of 96, made strong magnets' net moments 14% too large on average, and gave moments to 13 of 22 that have no magnetic order. Its competing phases and elements may have used any of our builds. Put on one zero, their energies agreed within 0.13 meV per atom in nine of ten, but about one magnetic run in fifty ended in another state."}, "notes": ["The moments are spins alone, and a site's is that within a sphere whose radius is about 0.4 of its atom's shortest bond.", "A label such as V1 counts that element's sites, in the structure's order.", "Moments that are too large can reverse the polarisation's sign, as they do in iron.", "r²SCAN puts the magnetic metals Cr, Fe and Co too low in energy beside many of their compounds, so one that has been made can seem unstable, most of all where that element is among its competing phases.", "In our tests r²SCAN made most magnetic metals' net moments too large, a few by over half. A weak moment can be several times too large, and even a large one may not be real."], "caution": "Some of these results are doubtful; see the notes after them.", "structure": {"cell": {"a": 2.928, "c": 14.56}, "sites": [["V", "1a", 0, 0, 0], ["V", "2g", 0, 0, 0.203], ["V", "2g", 0, 0, 0.401], ["Cr", "2h", 0.5, 0.5, 0.1013], ["Cr", "2h", 0.5, 0.5, 0.3037], ["Co", "1d", 0.5, 0.5, 0.5]], "relaxed_in": "r²SCAN", "starting_structure": "a calculated one from the Alexandria database"}, "values": {"magnetic_order": "ferrimagnetic", "kind_of_order_is_decided_in_this_method": true, "net_moment_μB_per_formula_unit": 1.02, "magnetisation_T": 0.095, "site_moments_μB": {"V1": -0.98, "V2": -0.94, "V3": -0.52, "Cr1": 1.67, "Cr2": 1.39, "Co": -1.21}, "spin_polarisation_at_fermi_level_percent": -70, "list_of_orders": [{"order": "the ground state's order (spins opposed in all of the Cr2–V3 pairs at 2.49 Å, none of the Co–V3 pairs at 2.53 Å, all of the Cr1–V2 pairs at 2.54 Å, none of the Co–Co pairs at 2.93 Å and none of the Cr1–Cr1 pairs at 2.93 Å)", "energy_meV_per_magnetic_atom": -5.2}, {"order": "Cr and Co opposed to V (spins opposed in all of the Cr2–V3 pairs at 2.49 Å, all of the Co–V3 pairs at 2.53 Å, all of the Cr1–V2 pairs at 2.54 Å, none of the Co–Co pairs at 2.93 Å and none of the Cr1–Cr1 pairs at 2.93 Å)", "energy_meV_per_magnetic_atom": 0}, {"order": "spins opposed in all of the Cr2–V3 pairs at 2.49 Å, half of the Co–V3 pairs at 2.53 Å, all of the Cr1–V2 pairs at 2.54 Å, none of the Co–Co pairs at 2.93 Å and 1/5 of the Cr1–Cr1 pairs at 2.93 Å (0.4 to 0.9 μB on only 4/5 of the V)", "energy_meV_per_magnetic_atom": 6.3}]}, "ground_state": {"method": "r²SCAN", "program": "dft", "energy_above_hull_meV_per_atom": 47}, "notes_on_the_results": {"notes": ["By their coarse meshes of k-points, the list's energies can be several meV off.", "The polarisation is averaged over about 0.1 eV, and is negative since it favours the minority spin.", "Spins are opposed in all of the Cr2–V3 pairs at 2.51 Å and in none of the Co–V3 pairs at 2.52 Å.", "This is the lowest state found from 94 collinear starts. The list's distances and energies, per V or Cr or Co atom, are from rougher runs with fewer k-points, on the structure relaxed from parallel spins. With the two compared states relaxed and with the full k-points, this state lies 5.3 meV per V or Cr or Co atom below the state that parallel spins led to. Some spins of a parallel start turned over by themselves, so there is no relaxed parallel state to compare with. The list leaves out further states, from +15.2 up."]}}